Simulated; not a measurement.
{"formula": "Ho2SiO5", "space_group": "P2_1/c", "property": "band gap under pressure", "method": {"name": "r²SCAN, from cells of slightly less and more volume with the shape and atoms relaxed, at 0 K", "program": "our DFT code", "known_error": "In our tests of r²SCAN on nine mostly stiff crystals without moments, the gap's dE/d ln V was on average 1.0 eV from the measured one and its dE/dP 7 meV per GPa, though a soft crystal's error per GPa can be many times that; none of those tests used our PAW files with 4f in the core."}, "notes": ["With 4f held in the core, the band edges are those of the other electrons, and the real crystal may have a 4f level between them.", "The remaining notes are on the crystal's structure and ground state.", "A real form can lie above another if it is made at high pressure or temperature. DFT can also misrank two forms, as r²SCAN puts rutile above anatase, and hcp Co above bcc.", "Ho is calculated as trivalent, with its 4f electrons held in the core, so their moment and levels are left out. Its PAW file is pslibrary's, regenerated with an added f projector that was set by agreement with VASP.", "The gap in r²SCAN is usually too narrow, but the 4f levels that are left out, above all Pr's and Tb's, can really lie inside a wide gap, and make the real one narrower still."], "caution": "The crystal's structure or ground state is in some doubt; see the notes after the results.", "values": {"gap_slope_with_pressure_meV_per_GPa": 23.2, "gap_slope_with_log_volume_eV": -3.52, "least_direct_gap_slope_with_log_volume_eV": -3.6, "hydrostatic_bulk_modulus_GPa": 152}, "structure": {"cell": {"a": 9.008, "b": 6.806, "c": 6.653, "beta": 105.77}, "sites": [["Ho", "4e", 0.0286, 0.125, 0.232], ["Ho", "4e", 0.3745, 0.139, 0.0573], ["Si", "4e", 0.2993, 0.5893, 0.0259], ["O", "4e", 0.1141, 0.1184, 0.9391], ["O", "4e", 0.1142, 0.6357, 0.9908], ["O", "4e", 0.2916, 0.0716, 0.3372], ["O", "4e", 0.3749, 0.0508, 0.7248], ["O", "4e", 0.3953, 0.7153, 0.5187]], "relaxed_in": "r²SCAN", "starting_structure": "a measured one from the Crystallography Open Database"}, "ground_state": {"method": "r²SCAN", "program": "our DFT code", "energy_above_hull_meV_per_atom": 11, "band_gap_eV": 5.44, "magnetic_order_without_4f_moments": "none"}, "notes_on_the_results": {"notes": ["With 2% less and more volume (steps of 0.02 in ln V), and the shape and atoms relaxed, the pressure changes by +3.27 and −2.81 GPa, which is a bulk modulus of 152 GPa. Each 1% of volume changes a by 0.41%, b by 0.19% and c by 0.34%, and the angles too.", "The r²SCAN gap changes by +71 meV when squeezed and by −70 meV when stretched, so dE/d ln V is −3.52 eV and dE/dP is 23.2 meV per GPa.", "The least direct gap changes by +73 meV when squeezed and by −71 meV when stretched, so its dE/d ln V is −3.60 eV and its dE/dP is 23.7 meV per GPa.", "The remaining notes are on the crystal's structure and ground state.", "The crystal lies 11 meV per atom above another structure of this formula, one built by analogy with a form of Dy₂SiO₅, in space group C2/c."]}, "run_times": {"this_property": ["Our DFT code, r²SCAN relaxation in a fixed cell, 9 runs (32 atoms, 96 k-points): from 30 s to 50 s (both of those: 5 steps) on 16 vCPUs, summing to 6.0 min.", "Our DFT code, r²SCAN single point with band energies, 3 runs (32 atoms, 24 k-points, bands at 57 k-points): 16 to 18 s each on 16 vCPUs (AMD EPYC), summing to 50 s.", "Together these used 1.8 vCPU-hours."]}}